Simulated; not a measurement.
{"formula": "CuCrF5", "space_group": "C2/c", "property": "lattice thermal conductivity", "of": {"temperature_K": 300}, "method": {"name": "harmonic phonons by finite displacements in r²SCAN+U", "program": "Our DFT code for the forces and phonopy 4.13 for the interpolation, with our own scripts for the force constants and sums", "known_error": "In our tests of r²SCAN, 11 of 136 crystals with a measured structure had an imaginary mode, and in 7 crystals whose lowest mode was at 20i to 73i cm⁻¹, VASP's lay within 9 cm⁻¹ of it."}, "notes": ["Wavevectors q are in the reciprocal axes of the conventional cell.", "The remaining notes are on the crystal's structure and ground state.", "r²SCAN+U can choose the wrong magnetic order, or give one to a crystal that really has none."], "caution": "The crystal's structure or ground state is in some doubt; see the notes after the results.", "values": {"conductivity_W_per_m_K": null}, "structure": {"cell": {"a": 8.289, "b": 6.191, "c": 7.346, "beta": 116.18}, "sites": [["Cu", "4e", 0, 0.4733, 0.25], ["Cr", "4a", 0, 0, 0], ["F", "4e", 0, 0.0939, 0.25], ["F", "8f", 0.0253, 0.2983, 0.9654], ["F", "8f", 0.253, 0.0445, 0.6377]], "relaxed_in": "r²SCAN+U (U = 1 eV on Cr)", "starting_structure": "a calculated one from the Open Quantum Materials Database"}, "ground_state": {"method": "r²SCAN+U", "program": "our DFT code", "energy_above_hull_meV_per_atom": 58, "magnetic_order": "antiferromagnetic"}, "notes_on_the_results": {"notes": ["No conductivity was calculated, since the Boltzmann equation needs every phonon to be real.", "There are imaginary modes at 2 of the 6 wavevectors that were calculated. The lowest calculated mode is 56i cm⁻¹ at q = (1/2, 1/2, 0). It has 56% of its kinetic energy on F, 29% on Cr and 15% on Cu, and moves the atoms mostly along c. F moves furthest. So the crystal would distort at 0 K, unless zero-point motion prevents it. Heat can make such a structure stable, which harmonic phonons can't show.", "The remaining notes are on the crystal's structure and ground state.", "The crystal has moments on Cu, which has no U, and in our tests on such compounds the gap in r²SCAN+U was typically a third of HSE06's."]}, "run_times": {"this_property": ["Our DFT code, r²SCAN+U single point, 107 runs (spin-polarised): from 43 s (28 atoms, 192 k-points) to 2.7 min (56 atoms, 96 k-points) on 16 vCPUs (AMD EPYC), summing to 3.2 h.", "Our DFT code, PBEsol+U single point, 2 runs (28 atoms, 30 k-points, spin-polarised): 17 to 23 s each on 4 vCPUs (AMD EPYC).", "Our DFT code, PBEsol+U single point (28 atoms, 120 k-points, spin-polarised): 19 s on 16 vCPUs (AMD EPYC).", "Our DFT code, PBEsol+U search for the lowest filling of the orbitals (28 atoms, 8 k-points, spin-polarised, light settings): 53 s on 4 vCPUs (AMD EPYC).", "Our DFT code, PBEsol+U relaxation (28 atoms, 30 k-points, spin-polarised, 6 steps): 19 s on 16 vCPUs (AMD EPYC).", "Our DFT code, PBEsol+U single point with band energies, 2 runs (28 atoms, 120 k-points, spin-polarised): 22 s (bands at 46 k-points) and 28 s (bands at 76 k-points) on 16 vCPUs (AMD EPYC).", "Our DFT code, PBEsol+U DFPT permittivity and Born charges with their ground state (28 atoms, 48 k-points, further k-points of its own for the field's response, spin-polarised): 59 s on 16 vCPUs (AMD EPYC).", "phonopy, phonon spectrum and thermal properties from given force constants (14 atoms): 7 s on 4 vCPUs (AMD EPYC).", "phonopy, phonon density of states from given force constants (14 atoms): 3 s on 4 vCPUs (AMD EPYC).", "Together these used 51 vCPU-hours."]}}